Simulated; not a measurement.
{"material": "amorphous Ga₈Te₇₁Se₂₁", "family": "selector and phase-change alloys", "design": {"base": "Te", "second": "Ga", "second_percent": 8, "third": "Se", "third_percent": 21, "fourth": null, "fourth_percent": 0}, "nominal_atomic_percent": {"Ga": 8.0, "Se": 21.0, "Te": 71.0}, "method": "One cell of this glass. A learned potential (a NEP) made a melt of about 100 atoms at 1400 K. The DFT code then cooled it on r²SCAN+rVV10's own forces, from 1200 to 300 K at 14 K/ps under 0.3 GPa, at Γ, with large-core PAW datasets, a cutoff of 300 eV, a smearing of 0.15 eV, steps of 10 fs and a loose convergence of the electrons. It then relaxed the atoms and the volume at 0 K, with its usual datasets. One cell's values scatter about the glass's. The load was chosen to bring six trial glasses near their measured densities when a learned potential cooled them. So fast a quench leaves more disorder than a real glass has, and the composition may really crystallise or unmix. The DFT code calculated the cells in r²SCAN+rVV10 at Γ, without spin. A cell counts as relaxed if no force is over 0.15 eV/Å. A learned potential proposes how the ions follow a strain or a field, and directions in which it slides are pinned. That can leave one cell's modulus a fifth too high. The moduli are Voigt's averages, an upper bound. Neighbours are counted within 0.4 Å of the sum of their covalent radii but not across four-membered rings, and their means are over the atoms. The mean bond length averages each kind of bond's median. The formation energy is from the elements' crystals, in the same build and at the same cutoff but on their own k-meshes, with no correction. The electrons' responses are plain r²SCAN's. ε∞ and the Born charges are by perturbation theory, on a shifted 2×2×2 mesh. The spectrum is the DFT code's, of independent electrons on a 2×2×2 mesh, with the empty bands raised by HSE06's shift. Tauc's line is fitted where α is 100,000 to 400,000 per cm. The index is at 1550 nm, from that spectrum alone. The index leaves out the defects' absorption, below the Tauc gap or under 0.25 eV in r²SCAN. From that cut up to the foot of the range of Tauc's fit, or to 0.2 eV above the cut if that is higher, ε₂ is capped by a curve of Tauc's form, (1 − cut/E)², which is scaled to meet the spectrum there, so that ε₂ falls to zero with no step. That shape is a choice. The cut, and the share of ε₂ that the cap keeps, are the whole glass's. A nearly gapless cell's index can be a fifth from the others'. In plain r²SCAN this cell's gap is 0.75 eV at Γ, but 0.50 eV on the spectrum's mesh, so a gap at Γ overstates its band gap.", "check_against_measurements": "None of these values has been checked against measurements.", "atoms_in_the_cell": {"Ga": 8, "Se": 21, "Te": 71}, "density_g_per_cm3": 5.394, "youngs_modulus_gpa": null, "mean_coordination": 2.34, "mean_bond_length_angstrom": 2.676, "formation_energy_ev_per_atom": -0.019, "static_dielectric_constant": 22.964, "refractive_index": 3.922, "tauc_gap_ev": 0.772, "bulk_modulus_gpa": null, "shear_modulus_gpa": null, "electronic_dielectric_constant": 13.912, "hse06_gap_between_levels_at_gamma_ev": 1.106, "failures": [], "structure_relaxed_by_dft": {"cubic_cell_side_angstrom": 15.141, "positions_angstrom": {"Ga": [[0.14, 5.345, 1.584], [9.9, 12.139, 14.86], [13.705, 8.403, 10.003], [14.728, 2.783, 14.228], [2.481, 3.9, 14.142], [6.011, 9.551, 9.188], [5.582, 7.465, 6.514], [10.585, 12.363, 3.226]], "Se": [[4.587, 8.739, 10.956], [14.022, 10.42, 8.588], [8.533, 0.667, 14.255], [13.076, 9.526, 12.07], [10.391, 12.693, 12.57], [1.673, 1.689, 14.719], [14.763, 0.805, 8.383], [5.65, 6.237, 8.581], [13.914, 2.264, 12.031], [0.396, 13.61, 10.546], [14.591, 13.643, 12.845], [5.079, 9.75, 7.014], [8.105, 8.192, 9.032], [3.98, 14.488, 10.007], [7.781, 7.177, 5.379], [0.328, 5.13, 14.283], [1.534, 11.741, 6.416], [4.072, 12.198, 10.45], [4.131, 6.417, 4.935], [11.419, 13.35, 1.195], [8.861, 13.597, 4.345]], "Te": [[5.858, 0.902, 1.693], [12.194, 14.57, 12.573], [3.894, 10.712, 1.033], [1.838, 3.978, 3.004], [0.417, 12.686, 0.485], [11.273, 3.013, 9.098], [13.749, 8.205, 5.826], [7.89, 0.755, 10.193], [0.462, 8.0, 1.917], [12.315, 6.032, 6.729], [4.944, 1.757, 12.937], [7.473, 12.535, 0.645], [12.679, 2.473, 0.759], [6.498, 14.564, 13.433], [9.682, 1.674, 12.014], [9.222, 6.071, 1.923], [5.781, 1.167, 5.855], [2.957, 8.26, 15.127], [8.304, 10.819, 6.179], [14.037, 8.561, 14.374], [12.981, 7.948, 3.147], [7.716, 13.033, 7.786], [5.865, 2.675, 10.357], [7.943, 6.465, 11.132], [9.598, 10.113, 10.04], [13.627, 3.008, 7.679], [8.639, 4.481, 6.28], [3.144, 1.152, 6.718], [1.844, 7.43, 5.691], [2.607, 3.837, 7.494], [6.768, 6.79, 3.036], [11.343, 1.641, 4.868], [1.307, 9.279, 13.185], [0.523, 6.751, 9.749], [10.971, 10.188, 6.373], [11.514, 7.084, 9.255], [4.171, 4.714, 0.83], [9.662, 9.792, 2.763], [3.691, 14.444, 2.392], [12.769, 5.034, 2.25], [11.42, 13.646, 8.132], [1.706, 3.107, 9.983], [6.911, 10.048, 1.861], [6.081, 4.002, 7.325], [8.653, 3.629, 0.847], [7.554, 4.339, 13.48], [12.489, 11.875, 10.039], [4.88, 12.569, 4.076], [13.106, 4.569, 11.129], [5.585, 2.825, 3.654], [9.231, 0.776, 3.327], [13.172, 11.202, 0.422], [1.505, 10.392, 4.29], [12.646, 11.702, 4.707], [10.332, 7.624, 12.153], [3.844, 13.077, 6.505], [13.735, 14.135, 6.792], [5.964, 9.862, 12.802], [1.425, 11.449, 9.826], [5.778, 6.271, 14.306], [2.726, 0.185, 12.161], [0.672, 12.929, 3.229], [10.448, 9.54, 0.104], [3.382, 4.576, 11.703], [14.077, 0.714, 2.512], [9.595, 1.839, 7.029], [11.573, 5.394, 13.319], [4.091, 11.779, 13.511], [15.071, 2.47, 4.318], [7.148, 11.748, 10.235], [2.204, 8.373, 8.29]]}}, "notes_on_the_results": {"why_null": "Values of youngs_modulus_gpa, bulk_modulus_gpa and shear_modulus_gpa that aren't known to be sound are left out."}, "run_times": ["melt and quench on a learned NEP in LAMMPS, and an anneal on PET-MAD-S 1.6, of which only 4 hot melts are used here, 6 runs (100 atoms): 960 to 1,255 s each on 4 vCPUs (AMD EPYC).", "r²SCAN+rVV10 dynamics in the DFT code, for one of a quench's four stages, 16 runs (100 atoms): 189 to 289 s each on one H100.", "r²SCAN+rVV10 relaxation, 4 runs (100 atoms): 617 to 1,636 s each on 8 vCPUs (Intel Xeon).", "r²SCAN optical spectrum and HSE06 levels in the DFT code, 4 runs (100 atoms): 149 to 556 s each on 16 vCPUs (AMD EPYC, Intel Xeon).", "r²SCAN+rVV10 elastic constants in the DFT code, with the ions' moves proposed by the learned potential PET-MAD-S 1.6, 4 runs (100 atoms): 248 to 352 s each on 16 vCPUs (AMD EPYC, Intel Xeon).", "r²SCAN response to a field in the DFT code, 3 runs (100 atoms): 25 to 37 s each on one H100.", "r²SCAN+rVV10 force constants in the DFT code, along moves proposed by the learned potential PET-MAD-S 1.6, 3 runs (100 atoms): 119 to 295 s each on 16 vCPUs (AMD EPYC, Intel Xeon)."]}